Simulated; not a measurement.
{"series": "Ions by the loss of H from TiH2X, in the gas", "what_changes": "the ligand X", "about": "These values are gathered from the members' own records, and the series may have further members that aren't given here. A pair of members is compared in the methods that have both. The methods disagree on it if two put it in opposite orders, each by more than any stated margin, and it's otherwise too close to tell if one is within that margin. Signs are counted likewise. A percentage is null where the mean size is within the margin. Agreement between methods doesn't show that they're right.", "quantities": [{"quantity": "the threshold at 0 K of dissociative attachment, with the electron on what is lost, in eV", "methods_and_checks": ["A threshold is the least energy that an electron has to bring for the parts at rest, with no barrier or resonance calculated, and a negative one means that the step gives out energy. Single points in PySCF, in a triple-zeta basis with diffuse functions (quadruple zeta for CCSD(T)), on ωB97X-D3(BJ) structures, with a shared spin–orbit shift and, unless the value is vertical, zero-point energy. A member may never have been made. Each ion has the lowest form that any start reached. Other isomers weren't searched for, and may lie lower. Thresholds of attachment aren't checked against measurements."], "members": [{"member": "e⁻ + TiCpH2 → TiCpH + H⁻ (X = Cp)", "ωB97M-V": 1.66, "PBE0-D3(BJ)": 1.73, "r²SCAN-D4": 1.77, "B2GP-PLYP-D3(BJ)": 1.87, "CCSD(T)": 1.81}, {"member": "e⁻ + TiH3 → TiH2 + H⁻ (X = H)", "PBE0-D3(BJ)": 1.83, "r²SCAN-D4": 1.85, "B2GP-PLYP-D3(BJ)": 1.95, "CCSD(T)": 1.93}, {"member": "e⁻ + TiH2F → TiHF + H⁻ (X = F)", "note": "In ωB97M-V, TiH2F slid away from the electronic state that it started in.", "ωB97M-V": 1.91, "PBE0-D3(BJ)": 1.96, "r²SCAN-D4": 1.97, "B2GP-PLYP-D3(BJ)": 2.1, "CCSD(T)": 2.07}, {"member": "e⁻ + TiH2Cl → TiHCl + H⁻ (X = Cl)", "ωB97M-V": 1.73, "PBE0-D3(BJ)": 1.82, "r²SCAN-D4": 1.86, "B2GP-PLYP-D3(BJ)": 1.93, "CCSD(T)": 1.9}]}, {"quantity": "the threshold at 0 K of dissociative ionisation, in eV", "methods_and_checks": ["A threshold is the least energy that an electron has to bring for the parts at rest, with no barrier or resonance calculated, and a negative one means that the step gives out energy. Single points in PySCF, in a triple-zeta basis with diffuse functions (quadruple zeta for CCSD(T)), on ωB97X-D3(BJ) structures, with a shared spin–orbit shift and, unless the value is vertical, zero-point energy. A member may never have been made. Each ion has the lowest form that any start reached. Other isomers weren't searched for, and may lie lower. The check that follows covers only the members that are marked as within it. On 16 measured thresholds of dissociative ionisation (of halomethanes, three hydrides and three carbonyls), ωB97M-V is off by a mean of 0.25 eV (2.1%), which passes the limit of 3% that was set beforehand, as do its trends."], "members": [{"member": "e⁻ + TiCpH2 → TiCpH⁺ + H + 2 e⁻ (X = Cp)", "ωB97M-V": 9.04, "PBE0-D3(BJ)": 8.89, "r²SCAN-D4": 8.99, "B2GP-PLYP-D3(BJ)": 8.97, "CCSD(T)": 9.16}, {"member": "e⁻ + TiH3 → TiH2⁺ (rearranged) + H + 2 e⁻ (X = H)", "note": "TiH2⁺ has 1 new H–H contact at a bonding distance (0.77 Å). So this value isn't comparable with an intact ion's.", "ωB97M-V": 9.43, "PBE0-D3(BJ)": 9.26, "r²SCAN-D4": 9.43, "B2GP-PLYP-D3(BJ)": 9.28, "CCSD(T)": 9.76}, {"member": "e⁻ + TiH2F → TiHF⁺ + H + 2 e⁻ (X = F)", "note": "In ωB97M-V, TiH2F slid away from the electronic state that it started in.", "ωB97M-V": 10.28, "PBE0-D3(BJ)": 10.2, "r²SCAN-D4": 10.29, "B2GP-PLYP-D3(BJ)": 10.26, "CCSD(T)": 10.41}, {"member": "e⁻ + TiH2Cl → TiHCl⁺ + H + 2 e⁻ (X = Cl)", "ωB97M-V": 10.31, "PBE0-D3(BJ)": 10.19, "r²SCAN-D4": 10.27, "B2GP-PLYP-D3(BJ)": 10.26, "CCSD(T)": 10.4}], "agreement": {"margin": 0.05, "all methods": {"on_each_member's_sign": {"agree": 4, "disagree": 0}, "on_each_pair's_order": {"agree": 5, "disagree": 0, "too_close_to_tell": 1}}, "PBE0-D3(BJ) against ωB97M-V": {"on_each_member's_sign": {"agree": 4, "disagree": 0}, "on_each_pair's_order": {"agree": 5, "disagree": 0, "too_close_to_tell": 1}, "mean_difference": -0.13, "mean_absolute_difference_as_percent_of_the_mean_size": 1.3, "mean_absolute_difference_in_changes_between_members_as_percent_of_their_mean_size": 6.4}, "r²SCAN-D4 against ωB97M-V": {"on_each_member's_sign": {"agree": 4, "disagree": 0}, "on_each_pair's_order": {"agree": 5, "disagree": 0, "too_close_to_tell": 1}, "mean_difference": -0.02, "mean_absolute_difference_as_percent_of_the_mean_size": 0.3, "mean_absolute_difference_in_changes_between_members_as_percent_of_their_mean_size": 4.7}, "B2GP-PLYP-D3(BJ) against ωB97M-V": {"on_each_member's_sign": {"agree": 4, "disagree": 0}, "on_each_pair's_order": {"agree": 5, "disagree": 0, "too_close_to_tell": 1}, "mean_difference": -0.0725, "mean_absolute_difference_as_percent_of_the_mean_size": 0.7, "mean_absolute_difference_in_changes_between_members_as_percent_of_their_mean_size": 8.8}, "CCSD(T) against ωB97M-V": {"on_each_member's_sign": {"agree": 4, "disagree": 0}, "on_each_pair's_order": {"agree": 5, "disagree": 0, "too_close_to_tell": 1}, "mean_difference": 0.168, "mean_absolute_difference_as_percent_of_the_mean_size": 1.7, "mean_absolute_difference_in_changes_between_members_as_percent_of_their_mean_size": 15.7}}}, {"quantity": "the threshold at 0 K of dissociative attachment, with the electron on what remains, in eV", "methods_and_checks": ["A threshold is the least energy that an electron has to bring for the parts at rest, with no barrier or resonance calculated, and a negative one means that the step gives out energy. Single points in PySCF, in a triple-zeta basis with diffuse functions (quadruple zeta for CCSD(T)), on ωB97X-D3(BJ) structures, with a shared spin–orbit shift and, unless the value is vertical, zero-point energy. A member may never have been made. Each ion has the lowest form that any start reached. Other isomers weren't searched for, and may lie lower. Thresholds of attachment aren't checked against measurements."], "members": [{"member": "e⁻ + TiCpH2 → TiCpH⁻ + H (X = Cp)", "note": "The doublet of TiCpH⁻ lies too close to its quartet to be sure of its spin.", "ωB97M-V": 2.25, "PBE0-D3(BJ)": 1.95, "r²SCAN-D4": 1.94, "B2GP-PLYP-D3(BJ)": 2.16, "CCSD(T)": 2.29}, {"member": "e⁻ + TiH3 → TiH2⁻ + H (X = H)", "note": "The doublet of TiH2⁻ lies too close to its quartet to be sure of its spin.", "ωB97M-V": 1.98, "PBE0-D3(BJ)": 1.75, "r²SCAN-D4": 1.85, "B2GP-PLYP-D3(BJ)": 1.96, "CCSD(T)": 2.05}, {"member": "e⁻ + TiH2F → TiHF⁻ + H (X = F)", "note": "In ωB97M-V, TiH2F slid away from the electronic state that it started in. The quartet of TiHF⁻ lies too close to its doublet to be sure of its spin. Its own record has more doubts.", "ωB97M-V": 2.0, "PBE0-D3(BJ)": 1.89, "r²SCAN-D4": 1.99, "B2GP-PLYP-D3(BJ)": 2.05, "CCSD(T)": 2.04}, {"member": "e⁻ + TiH2Cl → TiHCl⁻ + H (X = Cl)", "note": "The methods disagree on the spin of TiHCl⁻: the doublet is lower in ωB97M-V, by up to 0.10 eV. The relaxed TiHCl⁻ is taken as the quartet in every method.", "ωB97M-V": 1.58, "PBE0-D3(BJ)": 1.39, "r²SCAN-D4": 1.46, "B2GP-PLYP-D3(BJ)": 1.61}]}]}